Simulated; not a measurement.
{"formula": "CsI", "space_group": "Pm-3m", "property": "the elastic constants, and the bulk, shear and Young's moduli", "method": {"name": "small strains, starting from the crystal as relaxed in rVV10", "program": "VASP 6.6.1", "run_in": "rVV10", "as_run": ["VASP strained the relaxed crystal, in rVV10."], "in_general": "The cell is strained slightly along each independent direction, its atoms are relaxed, and the elastic constants are read from the stresses, in the ground state's own method and magnetic order. The moduli are Hill's means for a dense polycrystal at 0 K. They say how a perfect crystal gives at first, and nothing of when it yields or breaks. Our DFT code, VASP or ABINIT gives the forces and stresses, and our own scripts fit the constants to them. Outside our DFT code they also relax the atoms, and they correct VASP's stress for its cutoff."}, "notes": ["VASP strained the relaxed crystal, in rVV10."], "structure": {"cell": {"a": 4.545}, "sites": [["Cs", "1a", 0, 0, 0], ["I", "1b", 0.5, 0.5, 0.5]], "relaxed_in": "rVV10", "starting_structure": "a measured one from the Crystallography Open Database"}, "values": {"bulk_modulus_in_GPa": 15, "shear_modulus_in_GPa": 9, "Young's_modulus_in_GPa": 22}, "notes_on_the_results": {"notes": ["Elastic constants in GPa (atoms relaxed under strains of about 1%): C₁₁ = 27.3, C₁₂ = 9.3, C₄₄ = 8.7.", "A polycrystal, by Hill's mean: bulk modulus 15.3 GPa, shear modulus 8.8 GPa, Young's modulus 22.3 GPa, Poisson's ratio 0.26."]}, "run_times": {"this_calculation": ["The learned potential PET-OMat, finite-difference Hessian to precondition DFT's relaxation, 2 runs (2 atoms): 1 s each on 4 vCPUs (AMD EPYC).", "VASP, rVV10 relaxation in a fixed cell for the elastic constants, 2 runs (2 atoms, 256 k-points, 1 step): 21 s each on 16 vCPUs (AMD EPYC).", "Together these used 11 vCPU-minutes."]}}